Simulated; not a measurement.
{"formula": "NaAgGa2S4", "space_group": "I-4", "property": "relaxed structure and formation energy", "method": {"name": "r²SCAN", "program": "dft", "known_error": "On compounds other than oxides and halides in our tests, it missed measured formation enthalpies by 0.06 eV per atom and volumes by 1.6% on average. Its competing phases and elements may have used any of our builds. Put on one zero, their energies agreed within 0.13 meV per atom in nine of ten, but about one magnetic run in fifty ended in another state."}, "notes": ["A learned potential took the relaxation's first steps, and DFT finished it. No distortion of lower symmetry was looked for, except any that an order of spins or orbitals brings, so the crystal may be unstable against one.", "The hull is built from a list of measured and predicted phases of these elements, in the same method. Most of those were relaxed by a learned potential and then loosely by DFT, which in a few left the potential's cell as it was.", "In our tests the cohesive energies of 22 transition metals missed by 0.4 eV per atom on average, and a compound carries its elements' errors in proportion.", "A label such as Ga1 counts that element's sites, in the structure's order.", "The formation energy is relative to bcc Na, fcc Ag, α-Ga and orthorhombic S₈.", "Our list of phases has no other structure of this formula, so none was compared.", "r²SCAN puts Cu's and Ag's filled d levels too high, so such a compound's gap is typically 0.6 to 1.1 eV too narrow, and can close."], "structure": {"cell": {"a": 5.988, "c": 9.918}, "sites": [["Na", "2a", 0, 0, 0], ["Ag", "2c", 0, 0.5, 0.25], ["Ga", "2b", 0, 0, 0.5], ["Ga", "2d", 0, 0.5, 0.75], ["S", "8g", 0.1998, 0.2426, 0.629]], "relaxed_in": "r²SCAN", "before_relaxation": {"source": "a calculated one from the Open Quantum Materials Database", "space_group": "I-4", "cell": {"a": 5.983, "c": 10.194}, "sites": [["Na", "2a", 0, 0, 0], ["Ag", "2c", 0, 0.5, 0.25], ["Ga", "2b", 0, 0, 0.5], ["Ga", "2d", 0, 0.5, 0.75], ["S", "8g", 0.2012, 0.2419, 0.6294]]}}, "values": {"formation_energy_eV_per_atom": -0.873, "energy_above_hull_meV_per_atom": 11, "cohesive_energy_eV_per_atom": 3.55, "band_gap_eV": 2.23, "gap_is_direct": false, "least_direct_gap_eV": 2.28, "density_g_per_cm3": 3.72, "volume_Å3_per_atom": 22.23, "magnetic_order": "none", "dimensions_of_bonding": 3, "is_polar": false, "nearest_neighbours_Å": {"Ga–S": 2.28, "Ag–S": 2.6, "Na–S": 2.69}, "neighbours": {"Na": "4 S at 2.69 Å [NaS₄ tetrahedron, angles 103 to 123°]", "Ag": "4 S at 2.60 Å [AgS₄ tetrahedron, angles 102 to 125°]", "Ga1": "4 S at 2.28 Å [GaS₄ tetrahedron]", "Ga2": "4 S at 2.29 Å [GaS₄ tetrahedron, angles 106 to 117°]", "S": "2 Ga at 2.28 and 2.29 Å (117° apart), 1 Ag at 2.60 Å and 1 Na at 2.69 Å"}, "shortest_distances_of_other_pairs_Å": {"Na–Ag": 3.89, "Na–Ga": 3.89, "Ag–Ga": 3.89, "Ga–Ga": 3.89}, "lowest_mixture_of_other_formulas": [{"formula": "AgGaS2", "space_group": "I-42d", "share_of_atoms": 0.5, "formation_energy_eV_per_atom": -0.634, "structure_is_from": "the Materials Project"}, {"formula": "NaGaS2", "space_group": "I-42d", "share_of_atoms": 0.5, "formation_energy_eV_per_atom": -1.134, "structure_is_by_analogy": true}], "energy_above_that_mixture_meV_per_atom": 11}, "notes_on_the_results": {"notes": ["Through its 4 S, Na shares corners with 4 Ag and 8 Ga. Through its 4 S, Ag shares corners with 4 Na and 8 Ga. Through its 4 S, each Ga shares corners with 4 Na, 4 Ag and 4 Ga (Ga–S–Ga 117°).", "No moments survive from a start with parallel spins.", "The band gap is indirect, from a point near k = (0.02, 0.59, 0) to Γ. The least direct gap lies at Γ. Here k is in the reciprocal axes of the conventional cell."]}, "run_times": {"relaxation_and_ground_state": ["The learned potential PET-MAD, first guess at the structure, which DFT may not use (8 atoms): 12 s on 4 vCPUs (AMD EPYC).", "r²SCAN single point, 2 runs (8 atoms): 9 s (4×4×4 k-mesh, spin-polarised) and 23 s (245 k-points) on 4 vCPUs (Intel Xeon).", "r²SCAN relaxation (8 atoms, 4×4×4 k-mesh, 5 steps): 11 s on 4 vCPUs (AMD EPYC).", "r²SCAN single point with band energies, 2 runs (8 atoms, 4×4×4 k-mesh): 9 s (bands at 13 k-points) and 27 s (bands at 63 k-points) on 4 vCPUs (Intel Xeon).", "Together these used 6.1 vCPU-minutes."]}}